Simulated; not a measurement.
{"material": "amorphous SiO₂/largely crystalline HfO₂ with an oxide layer of 50% Ga and 50% Sc", "family": "dipole layers between amorphous silica and largely crystalline hafnia", "design": {"dopant": "Ga", "codopant": "Sc", "share": 50}, "added_cations_1e14_per_cm2": {"Ga": 3.63, "Sc": 3.63}, "method": "Learned potentials made this structure. NEP89 quenched the two films, and PET-MAD relaxed them, and then, with every mass set to 25 u, melted the middle of the stack at 5000 K, held it at 3200 K for 4.5 ps, cooled it to 1400 K in 9 ps and then to 100 K, and relaxed it. r²SCAN at 500 eV (PAW, Γ point, dipole correction) then relaxed it for up to 12 steps, towards 0.12 eV/Å. Atoms tagged 0 stayed where the potentials put them, and those tagged 2 moved as one body. The undoped stacks' and crystalline oxides' values were calculated beforehand in the DFT code, with the same PAW files. A threshold shift is the vacuum step of a blank, which is the same stack with a layer of HfO₂, less this stack's.", "check_against_measurements": "This method missed its check: for six elements, differences between mean shifts were 0.32 V off, where 0.25 was allowed and predicting no change gives 0.44. That supports a large change's direction, and not its size. The other quantities are unchecked. No measured shift was compared for Ga. Measured with Sc alone, in other stacks: −0.05 V for a whole film of its oxide, with fixed charge taken out (Adachi et al., ECS Transactions 11(4), 157, 2007).", "limits": "There is no silicon channel, gate metal or fixed charge, and the layer was put at the interface by hand. The potentials have no explicit long-range electrostatics. PET-MAD's energies favour large dipoles more than r²SCAN's do, so it probably exaggerates differences between layers. The slab's free faces can set its gap. The melt's height is fixed by an assumed volume for each oxide, which the added thickness mostly repeats.", "note": "This is one small glass. Its step scatters from glass to glass by 0.6 to 1.2 V, depending on the layer, so only the mean of many is a prediction. A state's shares are as the DFT code divides it among the atoms, and another division would give other shares.", "zero_of_the_shifts": "The blank only adds HfO₂ to HfO₂, which should shift nothing, yet its vacuum step lies 0.26 ± 0.05 V from that of the stack with no layer, for an unknown cause. So the zero of these shifts is unsure by about that much, and those from the blank were mostly more negative than the measured ones. This layer's mean shift is negative from the blank and positive from the stack with no layer, so the calculation doesn't show which way it moves a threshold.", "threshold_shift_of_all_cells_V": {"mean": -0.052, "standard_error": 0.061, "cells": 126, "mean_from_the_stack_with_no_layer": 0.207}, "r2SCAN": {"vacuum_step_hafnia_less_silica_eV": -2.737, "slab_gap_eV": 3.078, "highest_filled_state_shares": {"O": 0.95, "Si": 0.03, "Hf": 0.0, "Ga": 0.0, "Sc": 0.02}, "lowest_empty_state_shares": {"O": 0.39, "Si": 0.01, "Hf": 0.6, "Ga": 0.0, "Sc": 0.0}, "threshold_shift_V": 2.19, "largest_force_left_eV_per_angstrom": 0.193, "dopants": {"Ga": {"effective_coordination_number": 4.24, "oxygen_bond_angstrom": 1.885, "share_of_its_oxygens_on_Si": 0.35, "share_of_its_oxygens_on_Hf": 0.65}, "Sc": {"effective_coordination_number": 4.52, "oxygen_bond_angstrom": 2.054, "share_of_its_oxygens_on_Si": 0.57, "share_of_its_oxygens_on_Hf": 0.52}}, "Si_O_Si_bridges": 38, "oxygens_on_one_Si": 20, "O_O_bonds": 0}, "structure_from_the_learned_potentials": {"cell_angstrom": [10.5, 10.5, 29.0], "elements": "O O Si Si O O O O O Si O O O Si Si Si O O Si O Si O O Si O Si O Si O O O O O O O Si Si O Si O Si Si Si O O O Si Si O Si O O O O Si O O Si O O O O O O Si O O O O O Si O Hf O O O O Hf Hf Hf O O O O O Hf O Hf O Hf O O O O Hf Hf O O Hf O O O Hf Hf Hf O O O O Hf O O Hf O O Hf Hf O O O O O O O O Hf O Hf O O O O Hf O O O Hf Hf O Hf O O Hf O Ga O Ga Sc O Ga O O O O Ga Sc O O O O Sc Sc O O", "tags": "01011100010100111110101100111011011000000010000101000001101110110101001122121222111121212111222212121112122211222112112212211112111212212221121211111111111111111111", "positions_angstrom": [[4.548, 9.423, 6.489], [9.863, 3.512, 9.538], [1.286, 8.733, 9.098], [0.408, 2.378, 10.059], [2.337, 6.072, 14.28], [3.707, 1.713, 11.091], [8.358, 1.677, 8.66], [8.595, 7.397, 7.953], [8.01, 4.345, 7.765], [4.727, 5.576, 10.293], [7.079, 8.586, 6.0], [10.354, 0.587, 14.406], [4.397, 6.359, 8.876], [4.321, 5.8, 7.38], [6.622, 0.661, 13.315], [7.309, 1.895, 16.106], [8.967, 8.896, 10.257], [9.737, 2.79, 13.292], [0.033, 1.374, 12.956], [0.946, 1.65, 8.642], [9.333, 7.445, 9.44], [2.76, 8.645, 8.411], [5.957, 1.449, 9.9], [4.688, 5.873, 19.89], [8.089, 6.135, 5.774], [7.242, 4.876, 6.42], [7.864, 0.184, 12.318], [4.59, 2.351, 9.873], [7.167, 0.721, 14.92], [6.336, 0.711, 5.518], [5.715, 1.975, 13.182], [3.406, 5.896, 11.136], [6.229, 2.314, 7.557], [5.712, 9.806, 13.563], [3.193, 3.581, 12.954], [0.662, 1.818, 7.031], [0.393, 9.435, 6.424], [3.767, 2.085, 8.492], [6.037, 2.273, 5.959], [2.039, 2.406, 6.455], [8.977, 3.139, 8.229], [6.831, 1.205, 8.558], [1.352, 9.004, 12.106], [0.237, 0.528, 6.125], [6.647, 10.227, 7.937], [4.456, 2.57, 5.819], [3.451, 2.866, 7.074], [8.785, 9.322, 11.848], [1.895, 8.942, 5.982], [2.578, 2.458, 11.95], [9.952, 2.892, 6.946], [6.951, 3.549, 5.448], [3.434, 4.455, 7.356], [9.718, 8.455, 5.83], [8.378, 7.651, 6.366], [4.847, 3.934, 10.04], [1.606, 3.24, 10.862], [3.227, 8.516, 6.837], [8.145, 8.08, 12.621], [10.302, 1.432, 11.238], [6.724, 1.361, 17.569], [3.613, 6.975, 6.51], [7.997, 4.86, 13.603], [6.028, 6.072, 11.064], [6.135, 9.835, 6.439], [8.829, 6.256, 10.365], [0.512, 7.299, 9.275], [1.17, 7.418, 12.333], [0.296, 9.447, 8.037], [5.799, 5.492, 6.814], [9.54, 4.317, 13.762], [1.601, 9.39, 10.545], [1.403, 0.102, 22.022], [5.238, 8.856, 21.543], [6.238, 6.539, 19.691], [0.035, 0.106, 23.495], [3.933, 7.293, 19.681], [9.24, 1.852, 23.123], [1.402, 7.102, 22.021], [9.24, 8.851, 23.125], [3.392, 3.794, 16.1], [0.972, 2.315, 17.668], [1.276, 0.107, 19.906], [1.152, 7.233, 19.873], [5.283, 7.105, 23.501], [5.519, 8.734, 19.184], [8.095, 0.102, 23.551], [2.645, 3.605, 17.913], [2.515, 1.852, 21.739], [7.748, 5.074, 19.023], [4.008, 0.8, 15.365], [8.475, 9.681, 16.433], [0.036, 7.105, 23.496], [8.095, 3.603, 23.55], [3.987, 8.851, 23.126], [6.652, 7.102, 22.027], [3.818, 1.9, 18.235], [10.488, 5.358, 21.538], [6.647, 8.959, 15.411], [7.763, 1.853, 21.739], [4.011, 4.635, 19.159], [6.2, 0.092, 19.86], [4.548, 3.145, 14.51], [1.403, 3.602, 22.022], [2.153, 8.442, 18.36], [8.094, 7.102, 23.552], [5.283, 0.104, 23.5], [7.764, 5.353, 21.738], [2.702, 7.132, 17.096], [10.451, 9.786, 15.916], [7.766, 8.852, 21.739], [5.284, 3.604, 23.502], [3.987, 5.352, 23.128], [0.064, 8.111, 15.043], [9.131, 6.517, 19.457], [3.988, 1.851, 23.128], [0.192, 1.642, 19.404], [3.815, 9.648, 18.501], [10.488, 8.857, 21.539], [5.237, 5.357, 21.544], [1.084, 4.959, 17.678], [0.035, 3.604, 23.494], [2.842, 3.603, 23.55], [4.529, 8.272, 15.138], [9.207, 0.302, 19.103], [6.845, 5.328, 15.495], [1.392, 3.572, 19.942], [6.652, 0.101, 22.028], [6.036, 9.204, 17.283], [1.846, 10.011, 16.847], [8.021, 4.873, 17.126], [2.843, 0.102, 23.55], [0.362, 5.346, 19.455], [10.488, 1.857, 21.537], [2.516, 8.853, 21.735], [5.452, 5.988, 16.767], [9.239, 5.352, 23.124], [6.651, 3.603, 22.027], [5.236, 1.858, 21.544], [3.845, 6.432, 15.646], [2.506, 9.522, 13.108], [2.842, 7.102, 23.549], [9.614, 8.587, 19.563], [2.515, 5.353, 21.737], [3.425, 0.444, 17.104], [10.494, 5.334, 12.901], [0.612, 6.76, 14.066], [2.086, 5.419, 12.325], [9.403, 3.86, 19.107], [7.707, 10.287, 18.049], [0.112, 8.64, 17.921], [7.693, 8.666, 19.07], [5.101, 5.049, 14.373], [8.842, 2.204, 16.366], [3.899, 9.798, 14.2], [9.939, 3.719, 16.928], [6.361, 3.137, 15.647], [1.671, 1.545, 12.91], [6.592, 3.619, 19.868], [10.059, 4.666, 15.248], [5.545, 1.916, 19.315], [7.728, 6.249, 11.946], [7.333, 7.207, 15.142], [10.336, 9.692, 12.38]]}, "structure_after_r2SCAN": {"cell_angstrom": [10.5, 10.5, 29.0], "elements": "O O Si Si O O O O O Si O O O Si Si Si O O Si O Si O O Si O Si O Si O O O O O O O Si Si O Si O Si Si Si O O O Si Si O Si O O O O Si O O Si O O O O O O Si O O O O O Si O Hf O O O O Hf Hf Hf O O O O O Hf O Hf O Hf O O O O Hf Hf O O Hf O O O Hf Hf Hf O O O O Hf O O Hf O O Hf Hf O O O O O O O O Hf O Hf O O O O Hf O O O Hf Hf O Hf O O Hf O Ga O Ga Sc O Ga O O O O Ga Sc O O O O Sc Sc O O", "tags": "01011100010100111110101100111011011000000010000101000001101110110101001122121222111121212111222212121112122211222112112212211112111212212221121211111111111111111111", "positions_angstrom": [[4.548, 9.423, 6.489], [9.837, 3.514, 9.546], [1.286, 8.733, 9.098], [0.347, 2.331, 10.011], [2.226, 5.76, 13.976], [3.656, 1.596, 10.976], [8.358, 1.677, 8.66], [8.595, 7.397, 7.953], [8.01, 4.345, 7.765], [4.724, 5.575, 10.294], [7.079, 8.586, 6.0], [10.426, 0.374, 14.313], [4.397, 6.359, 8.876], [4.321, 5.8, 7.38], [6.512, 0.54, 12.956], [7.22, 1.612, 15.746], [8.923, 8.869, 10.169], [9.699, 2.462, 13.197], [0.027, 1.064, 12.806], [0.946, 1.65, 8.642], [9.329, 7.413, 9.422], [2.76, 8.645, 8.411], [5.969, 1.462, 9.901], [4.656, 5.494, 19.42], [8.089, 6.135, 5.774], [7.242, 4.876, 6.42], [7.79, 0.205, 11.977], [4.59, 2.337, 9.861], [7.088, 0.492, 14.535], [6.336, 0.711, 5.518], [5.628, 1.853, 12.863], [3.422, 5.924, 11.151], [6.229, 2.314, 7.557], [5.615, 9.662, 13.107], [3.074, 3.431, 12.797], [0.662, 1.818, 7.031], [0.393, 9.435, 6.424], [3.767, 2.085, 8.492], [6.037, 2.273, 5.959], [2.039, 2.406, 6.455], [8.977, 3.139, 8.229], [6.831, 1.205, 8.558], [1.218, 8.782, 12.049], [0.237, 0.528, 6.125], [6.647, 10.227, 7.937], [4.456, 2.57, 5.819], [3.451, 2.866, 7.074], [8.691, 9.335, 11.702], [1.895, 8.942, 5.982], [2.5, 2.293, 11.818], [9.952, 2.892, 6.946], [6.951, 3.549, 5.448], [3.434, 4.455, 7.356], [9.718, 8.455, 5.83], [8.378, 7.651, 6.366], [4.808, 3.922, 10.078], [1.55, 3.18, 10.802], [3.227, 8.516, 6.837], [7.995, 8.224, 12.633], [10.276, 1.301, 11.1], [6.67, 0.986, 17.17], [3.613, 6.975, 6.51], [7.913, 4.498, 13.336], [6.034, 6.053, 11.069], [6.135, 9.835, 6.439], [8.792, 6.295, 10.412], [0.512, 7.299, 9.275], [0.928, 7.213, 12.159], [0.296, 9.447, 8.037], [5.799, 5.492, 6.814], [9.465, 4.019, 13.424], [1.579, 9.333, 10.563], [1.328, -0.307, 21.558], [5.162, 8.447, 21.079], [6.212, 6.137, 19.27], [-0.041, -0.303, 23.031], [3.911, 6.912, 19.203], [9.165, 1.443, 22.658], [1.327, 6.693, 21.557], [9.165, 8.442, 22.661], [3.317, 3.522, 15.781], [0.906, 1.937, 17.228], [1.193, -0.281, 19.445], [1.126, 6.826, 19.437], [5.208, 6.696, 23.037], [5.524, 8.324, 18.619], [8.019, -0.307, 23.086], [2.586, 3.224, 17.542], [2.44, 1.443, 21.274], [7.723, 4.673, 18.616], [3.97, 0.567, 15.017], [8.43, 9.291, 15.916], [-0.04, 6.696, 23.031], [8.019, 3.194, 23.085], [3.912, 8.442, 22.662], [6.576, 6.693, 21.563], [3.752, 1.532, 17.856], [10.412, 4.949, 21.074], [6.708, 8.615, 14.784], [7.688, 1.444, 21.274], [3.959, 4.25, 18.733], [6.159, -0.334, 19.41], [4.441, 2.869, 14.221], [1.327, 3.193, 21.557], [2.156, 8.083, 17.98], [8.019, 6.692, 23.088], [5.208, -0.305, 23.035], [7.688, 4.944, 21.274], [2.663, 6.811, 16.681], [10.453, 9.396, 15.598], [7.69, 8.443, 21.275], [5.208, 3.195, 23.037], [3.912, 4.943, 22.663], [-0.073, 7.742, 14.715], [9.088, 6.134, 19.037], [3.912, 1.442, 22.664], [0.098, 1.26, 18.926], [3.83, 9.289, 18.065], [10.413, 8.448, 21.074], [5.162, 4.948, 21.08], [1.036, 4.598, 17.249], [-0.041, 3.195, 23.029], [2.767, 3.194, 23.085], [4.563, 7.976, 14.667], [9.149, -0.097, 18.575], [6.739, 4.992, 15.185], [1.335, 3.186, 19.496], [6.577, -0.308, 21.563], [6.034, 8.858, 16.729], [1.852, 9.623, 16.488], [8.028, 4.582, 16.726], [2.767, -0.307, 23.086], [0.314, 4.974, 19.01], [10.412, 1.448, 21.072], [2.441, 8.444, 21.271], [5.404, 5.76, 16.451], [9.164, 4.943, 22.659], [6.576, 3.194, 21.563], [5.161, 1.449, 21.079], [3.82, 6.18, 15.205], [2.303, 9.221, 13.141], [2.766, 6.693, 23.084], [9.552, 8.2, 19.104], [2.44, 4.944, 21.272], [3.391, 0.098, 16.715], [10.35, 5.016, 12.494], [0.458, 6.276, 13.909], [1.93, 5.225, 11.978], [9.369, 3.461, 18.667], [7.64, 9.871, 17.508], [0.097, 8.237, 17.512], [7.656, 8.258, 18.558], [5.021, 4.772, 14.071], [8.741, 1.957, 16.0], [3.884, 9.552, 13.881], [9.923, 3.41, 16.467], [6.246, 2.857, 15.385], [1.664, 1.286, 12.729], [6.543, 3.211, 19.423], [10.081, 4.571, 14.858], [5.501, 1.494, 18.883], [7.688, 6.234, 12.001], [7.21, 6.789, 14.533], [10.249, 9.662, 12.279]]}, "run_times": ["melt and quench of 2 cells with the learned potential PET-MAD, 64 runs (164 atoms): 2,582 to 6,351 s each on 4 vCPUs (AMD EPYC, Intel Xeon).", "r²SCAN relaxation, 127 runs (164 atoms): 113 to 1,102 s each on 16 vCPUs (AMD EPYC, Intel Xeon).", "HSE06 single point, 4 runs (164 atoms): 692 to 893 s each on 16 vCPUs (AMD EPYC, Intel Xeon)."]}